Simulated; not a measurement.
{"formula": "PtSeS", "space_group": "P3m1", "property": "effective masses", "method": {"name": "r²SCAN+rVV10 without spin–orbit coupling or phonons, as the bare bands' conductivity masses, averaged over each edge's carriers at 300 K", "program": "The DFT code and BoltzTraP2 26.3.1"}, "notes": ["A carrier's mass is the harmonic mean over directions.", "The distance to the next band is the least at one k-point, among the states within 0.1 eV of the edge.", "Spin–orbit coupling on its heavy atoms can change the masses markedly.", "Coordinates of k are in the reciprocal axes of the conventional cell."], "caution": "Some of these results are doubtful; see the notes after them.", "structure": {"cell": {"a": 3.641, "c": 5.179}, "sites": [["Pt", "1a", 0, 0, 0], ["Se", "1b", "1/3", "2/3", 0.256], ["S", "1c", "2/3", "1/3", 0.7678]], "relaxed_in": "r²SCAN+rVV10", "starting_structure": "a calculated one from the Materials Project"}, "values": {"electron_mass_mₑ": 0.29, "electron_masses_by_direction_mₑ": {"in the ab plane": 0.3, "along c": 0.27}, "electron_density_of_states_mass_mₑ": 0.98, "effective_density_of_conduction_states_at_300_K_per_cm3": 2.4e+19, "conduction_bottom_at": "near k = (0.01, 0.28, 0.3)", "distance_to_the_next_conduction_band_eV": 0.27, "hole_mass_mₑ": 0.73, "hole_masses_by_direction_mₑ": {"in the ab plane": 1.2, "along c": 0.4}, "hole_density_of_states_mass_mₑ": 1.1, "effective_density_of_valence_states_at_300_K_per_cm3": 2.8e+19, "valence_top_at": "Γ", "distance_to_the_next_valence_band_eV": 1.07}, "ground_state": {"method": "r²SCAN+rVV10", "program": "dft", "energy_above_hull_meV_per_atom": 11, "magnetic_order": "none"}, "notes_on_the_results": {"notes": ["The gap of these bands, 0.24 eV, is well under HSE06's with spin–orbit coupling, 0.59, so a light band's mass is probably too light.", "The remaining notes are on the crystal's structure and ground state.", "In r²SCAN+rVV10, a gap as narrow as this crystal's is often half the real one, or less."], "on_the_method": {"known_error": "These bands' gap is far from HSE06's, which our tests don't cover, and a light band's mass can then be off by a factor of two or more."}}, "run_times": {"this_property": ["r²SCAN+rVV10 single point with band energies, 6 runs (3 atoms, 450 k-points): from 4 s (bands at 1 k-point) to 13 s (bands at 249 k-points) on 4 vCPUs (AMD EPYC), summing to 56 s.", "BoltzTraP2, band interpolation and Boltzmann transport (3 atoms, 3 bands, 595 irreducible k-points): 11 s on 4 vCPUs (Intel Xeon).", "Together these used 4.5 vCPU-minutes."]}}